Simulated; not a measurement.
{"formula": "SrRhGe2Si", "space_group": "I4mm", "property": "Bader charges", "method": {"name": "r²SCAN, with Bader's analysis of the density", "program": "our DFT code", "known_error": "In our tests on over 100 crystals, our DFT code's and VASP's mean charges of an element differed by 0.01 e in the median, and by about 0.3 e at most, in perchlorates, where our DFT code's match a calculation with all the electrons."}, "notes": ["A Bader charge is not an oxidation state: in a salt it's usually smaller, and in an alloy it also counts how the atoms share the space.", "Our own script averages the atoms' charges, and gives any maximum of the density on a bond between two like atoms of a non-metal or metalloid to those atoms.", "Electrons between the atoms, as in an electride, count as an atom's unless the density has a maximum there."], "structure": {"cell": {"a": 4.423, "c": 9.934}, "sites": [["Sr", "2a", 0, 0, 0], ["Rh", "2a", 0, 0, 0.3584], ["Ge", "4b", 0, 0.5, 0.2463], ["Si", "2a", 0, 0, 0.5936]], "relaxed_in": "r²SCAN", "starting_structure": "a calculated one from the Open Quantum Materials Database"}, "values": {"mean_charges_e": {"Sr": 1.38, "Rh": -0.99, "Ge": -0.13, "Si": -0.13}, "mean_basin_volumes_Å3": {"Sr": 17.6, "Rh": 21.6, "Ge": 19.3, "Si": 19.3}}, "ground_state": {"method": "r²SCAN", "program": "our DFT code", "energy_above_hull_meV_per_atom": 88, "magnetic_order": "none"}, "run_times": {"this_property": ["Our DFT code, r²SCAN single point with Bader charges (5 atoms, 972 k-points): 21 s on 4 vCPUs (AMD EPYC)."]}}